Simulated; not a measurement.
{"formula": "LaFe2PaO8", "space_group": "I-4m2", "property": "effective masses", "method": {"name": "r²SCAN+U without spin–orbit coupling or phonons, as the bare bands' conductivity masses, averaged over each edge's carriers at 300 K", "program": "The DFT code and BoltzTraP2 26.3.1", "known_error": "We have no test on magnets or on f bands, whose masses depend strongly on the functional and the U."}, "notes": ["A carrier's mass is the harmonic mean over directions.", "The distance to the next band is the least at one k-point, among the states within 0.1 eV of the edge.", "The masses are averaged over magnetic domains.", "The moments are held in their order, which a real crystal may have lost at 300 K. Another order, even of nearly the same energy, can halve or double a heavy mass.", "Values are capped at 50 mₑ. A heavier mass is only rough, and the interpolation's noise can make it far too light.", "These masses can depend strongly on the U, and with the same U two codes differed by a quarter in one of our tests. Real carriers in such a crystal may hop as small polarons, which are left out.", "In reality an actinide's 5f bands are much changed by spin–orbit coupling and by correlation, which are left out, so the figures for any edge that is made of them are only a rough guide.", "The remaining notes are on the crystal's structure and ground state.", "Few compounds of Pa have been made, so a missing competing phase is likelier than usual.", "In our tests on oxides, the gap in r²SCAN with a U missed measured ones by 0.5 eV on average, and was about as often too wide as too narrow.", "With spin–orbit coupling a gap in r²SCAN+U is usually too narrow, so it needn't be nearer the real one than the gap without.", "r²SCAN+U can choose the wrong magnetic order, or give one to a crystal that really has none."], "caution": "Some of these results are doubtful; see the notes after them.", "values": {"electron_mass_mₑ": 2.7, "electron_masses_by_direction_mₑ": {"in the ab plane": 1.8, "along c": "over 50"}, "electron_density_of_states_mass_mₑ": 9.2, "effective_density_of_conduction_states_at_300_K_per_cm3": 7e+20, "distance_to_the_next_conduction_band_of_its_spin_eV": 0.07, "hole_mass_mₑ": 1.5, "hole_masses_by_direction_mₑ": {"in the ab plane": 1.1, "along c": 4.7}, "hole_density_of_states_mass_mₑ": 2.1, "effective_density_of_valence_states_at_300_K_per_cm3": 7.8e+19, "distance_to_the_next_valence_band_of_its_spin_eV": 0.15}, "structure": {"cell": {"a": 7.164, "c": 6.637}, "sites": [["La", "2a", 0, 0, 0], ["Fe", "2b", 0, 0, 0.5], ["Fe", "2c", 0, 0.5, 0.25], ["Pa", "2d", 0, 0.5, 0.75], ["O", "8i", 0.2004, 0, 0.3143], ["O", "8i", 0.331, 0, 0.9304]], "relaxed_in": "r²SCAN+U (U = 2.5 eV on Fe)", "starting_structure": "a calculated one from the Alexandria database"}, "ground_state": {"method": "r²SCAN+U", "program": "dft", "energy_above_hull_meV_per_atom": 193, "magnetic_order": "antiferromagnetic"}, "notes_on_the_results": {"notes": ["Electrons: 1.84 mₑ in the ab plane and 130 along c, with a harmonic mean of 2.74. Their density-of-states mass, with all bands and valleys, is 9.19 mₑ. At the edge's own wavevector, the next band of its spin lies 0.22 eV higher. Among the states within 0.1 eV of the edge, that vertical distance falls to about 0.07 eV.", "The gap of these bands, 0.72 eV, is well under HSE06's, 1.78, but HSE06 can overstate the gaps of such compounds, so either may be the nearer.", "The magnetic cell is twice as large as the crystal's primitive cell. That folds the bands, so the next band can be the same one, brought from another wavevector."]}, "run_times": {"this_property": ["r²SCAN+U single point with band energies, 5 runs (24 atoms, 108 k-points, spin-polarised): from 73 s (bands at 57 k-points) to 8.1 min (bands at 320 k-points) on 16 vCPUs, summing to 29 min.", "BoltzTraP2, band interpolation and Boltzmann transport (24 atoms, 8 bands, 571 irreducible k-points): 5 s on 4 vCPUs (AMD EPYC).", "Together these used 7.8 vCPU-hours."]}}